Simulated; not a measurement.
{"formula": "Tl3In4GaI8", "space_group": "R-3m", "property": "electric field gradients and quadrupole couplings", "method": {"name": "r²SCAN+rVV10", "program": "dft", "known_error": "In our tests on 74 crystals, 83 quadrupole couplings of various elements lay typically 10% from the measured ones, and within 25% four times in five, though small ones can be far off."}, "notes": ["The gradients are for atoms at rest. Vzz is the tensor's principal value of largest size. A coupling is the size of eQVzz/h, for the isotope's tabulated quadrupole moment Q (Stone, IAEA, INDC(NDS)-0833, 2021). A site's number counts its element's sites in the structure's order.", "Spin–orbit coupling is left out, which can move the gradients at and beside Tl, In and I. In our tests it moved some heavy elements' by next to nothing, and Bi's in Bi₂Se₃ by over half.", "We haven't compared a gradient at Tl with measurement, so the known error doesn't cover it.", "The remaining notes are on the crystal's structure and ground state.", "Without spin–orbit coupling, the gap in r²SCAN+rVV10 of a halide of Tl or Pb is typically about 10% too narrow.", "With spin–orbit coupling a gap in r²SCAN+rVV10 is usually too narrow, so it needn't be nearer the real one than the gap without."], "caution": "Some of these results are doubtful; see the notes after them.", "values": {"sites": {"Tl": {"Vzz_1e21_V_per_m2": 0.93, "asymmetry": 0.79}, "In1": {"Vzz_1e21_V_per_m2": 0.116, "asymmetry": 0.0, "isotope": "115In", "quadrupole_coupling_size_MHz": 2.17, "highest_NQR_line_MHz": 0.361}, "In2": {"Vzz_1e21_V_per_m2": 0.34, "asymmetry": 0.86, "isotope": "115In", "quadrupole_coupling_size_MHz": 6.28, "highest_NQR_line_MHz": 0.981}, "Ga": {"Vzz_1e21_V_per_m2": -0.054, "asymmetry": 0.0, "isotope": "69Ga", "quadrupole_coupling_size_MHz": 0.222, "highest_NQR_line_MHz": 0.111}, "I1": {"Vzz_1e21_V_per_m2": -0.057, "asymmetry": 0.0, "Vzz_axis": "along c", "isotope": "127I", "quadrupole_coupling_size_MHz": 0.946, "highest_NQR_line_MHz": 0.284}, "I2": {"Vzz_1e21_V_per_m2": 2.6, "asymmetry": 0.02, "Vzz_axis": "along its bonds to Ga and In", "isotope": "127I", "quadrupole_coupling_size_MHz": 43.2, "highest_NQR_line_MHz": 13.0}}}, "structure": {"cell": {"a": 9.72, "c": 23.781}, "sites": [["Tl", "9d", 0.5, 0, 0.5], ["In", "3a", 0, 0, 0], ["In", "9e", 0.5, 0, 0], ["Ga", "3b", 0, 0, 0.5], ["I", "6c", 0, 0, 0.2511], ["I", "18h", 0.1621, 0.8379, 0.5821]], "relaxed_in": "r²SCAN+rVV10", "starting_structure": "a calculated one from the Alexandria database"}, "ground_state": {"method": "r²SCAN+rVV10", "program": "dft", "energy_above_hull_meV_per_atom": 65, "magnetic_order": "none"}, "notes_on_the_results": {"notes": ["By Löwdin's projections, I1's p orbital along the axis of Vzz holds 1.73 electrons, and the two across it 1.73 each on average; I2's p orbital along the axis of Vzz holds 1.73 electrons, and the two across it 1.73 each on average. These counts move charge from anions to cations, so they compare only between sites with like neighbours, and to about 0.03 electron. In our tests an imbalance of under 0.2 electron followed the gradient poorly.", "Where the asymmetry is near 1, Vzz's sign and axis say little."]}, "run_times": {"this_property": ["r²SCAN+rVV10 single point with electric field gradients (16 atoms, 4×4×4 k-mesh): 62 s on 4 vCPUs (Intel Xeon).", "r²SCAN+rVV10 single point (16 atoms, 4×4×4 k-mesh): 68 s on 4 vCPUs (Intel Xeon).", "Together these used 8.7 vCPU-minutes."]}}